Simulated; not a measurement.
{"formula": "Bi2CuNbO6", "space_group": "P2_1/c", "property": "effective masses", "method": {"name": "r²SCAN without spin–orbit coupling or phonons, as the bare bands' conductivity masses, averaged over each edge's carriers at 300 K", "program": "The DFT code and BoltzTraP2 26.3.1", "known_error": "Without spin–orbit coupling, masses in compounds of Tl, Pb, Bi, Po or At can be far off, and in our tests on two lead chalcogenides were about four times the measured ones or more."}, "notes": ["A carrier's mass is the harmonic mean over directions.", "The distance to the next band is the least at one k-point, among the states within 0.1 eV of the edge.", "Spin–orbit coupling on its heavy atoms can change the masses markedly.", "Coordinates of k are in the reciprocal axes of the conventional cell.", "The remaining notes are on the crystal's structure and ground state.", "r²SCAN binds monovalent Cu in oxides too weakly against divalent Cu and the metal, by about 0.1 eV for each Cu atom in our test against measurement. So it makes Cu₂O unstable against CuO and Cu, though the real one is stable.", "r²SCAN puts Cu's and Ag's filled d levels too high, so such a compound's gap is typically 0.8 to 1.5 eV too narrow, and can close.", "With spin–orbit coupling a gap in r²SCAN is usually too narrow, so it needn't be nearer the real one than the gap without."], "caution": "Some of these results are doubtful; see the notes after them.", "values": {"electron_mass_mₑ": 0.74, "electron_masses_by_direction_mₑ": {"at 18° from c": 0.56, "along b": 0.62, "at 18° from the normal to the bc plane": 1.6}, "electron_density_of_states_mass_mₑ": 0.77, "effective_density_of_conduction_states_at_300_K_per_cm3": 1.7e+19, "conduction_bottom_at": "Γ", "distance_to_the_next_conduction_band_eV": 0.27, "hole_mass_mₑ": 1.5, "hole_masses_by_direction_mₑ": {"along b": 1.1, "at 14° from a": 1.4, "at 14° from the normal to the ab plane": 2.6}, "hole_density_of_states_mass_mₑ": 1.5, "effective_density_of_valence_states_at_300_K_per_cm3": 4.4e+19, "valence_top_at": "zone-boundary point k = (0.5, 0, 0)", "distance_to_the_next_valence_band_eV": 0.0}, "structure": {"cell": {"a": 5.682, "b": 4.978, "c": 11.25, "beta": 118.81}, "sites": [["Bi", "4e", 0.2034, 0.0383, 0.7064], ["Cu", "2a", 0, 0, 0], ["Nb", "2d", 0.5, 0, 0.5], ["O", "4e", 0.171, 0.2192, 0.4557], ["O", "4e", 0.2609, 0.7296, 0.847], ["O", "4e", 0.4231, 0.7133, 0.1315]], "relaxed_in": "r²SCAN", "starting_structure": "a calculated one from the Alexandria database"}, "ground_state": {"method": "r²SCAN", "program": "dft", "energy_above_hull_meV_per_atom": 98, "magnetic_order": "none"}, "notes_on_the_results": {"notes": ["With spin–orbit coupling the conduction bottom is at the zone-boundary point k = (0.5, 0, 0), so the electrons' masses may differ from these."]}, "run_times": {"this_property": ["r²SCAN single point with band energies, 5 runs (20 atoms, 36 k-points): from 9 s (bands at 56 k-points) to 27 s (bands at 320 k-points) on 16 vCPUs (AMD EPYC), summing to 86 s.", "BoltzTraP2, band interpolation and Boltzmann transport (20 atoms, 6 bands, 561 irreducible k-points): 6 s on 4 vCPUs (Intel Xeon).", "Together these used 23 vCPU-minutes."]}}